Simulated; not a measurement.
{"formula": "Sr3La(CN2)2F5", "space_group": "Cm", "property": "Raman spectrum", "method": {"name": "harmonic modes at Γ, from force constants, Born charges and Raman tensors by perturbation theory in r²SCAN, with Placzek's formula for a powder's areas at 532 nm and 300 K, off resonance", "program": "The DFT code, with our own scripts for the modes, their symmetries and their areas", "known_error": "In our tests on 40 insulators, half of 110 measured Raman lines were met within 1.4%, and nine in ten within 7%; the line of largest area was the one that is measured strongest in 8 of 10 crystals (whose spectra we took from memory), and no efficiency was set against a measured one."}, "notes": ["Strongest means of largest area. Widths aren't calculated, and a narrow line may stand taller.", "Only a few kinds of bond are examined in naming a mode's motion, so it may also stretch others.", "Stability away from Γ wasn't calculated.", "The remaining notes are on the crystal's structure and ground state.", "The gap in r²SCAN is typically 20 to 30% too narrow, by our tests."], "caution": "Some of these results are doubtful; see the notes after them.", "structure": {"cell": {"a": 6.573, "b": 11.541, "c": 6.548, "beta": 119.81}, "sites": [["Sr", "2a", 0, 0, 0], ["Sr", "4b", 0.1735, 0.3418, 0.3314], ["La", "2a", 0.3319, 0, 0.6646], ["C", "4b", 0.1861, 0.2486, 0.8235], ["N", "4b", 0.1132, 0.3363, 0.7015], ["N", "4b", 0.2604, 0.1604, 0.9427], ["F", "2a", 0.4129, 0, 0.3367], ["F", "2a", 0.6592, 0, 0.0682], ["F", "2a", 0.924, 0, 0.5884], ["F", "4b", 0.061, 0.1383, 0.336]], "relaxed_in": "r²SCAN", "starting_structure": "a calculated one from the Materials Project"}, "values": {"lines_allowed_by_symmetry": 42, "strongest_line_cm-1": 93, "strongest_line_percent_of_area": 14, "strongest_line_efficiency_1e-9_per_cm_per_sr": 69, "total_efficiency_1e-9_per_cm_per_sr": 510, "lines": [{"frequency_cm-1": 93, "symmetry": "A″", "area_percent_of_strongest": 100, "kinetic_energy_and_motion": "Sr 44%, N 35%"}, {"frequency_cm-1": 95, "symmetry": "A′", "area_percent_of_strongest": 89, "kinetic_energy_and_motion": "N 52%, Sr 28%"}, {"frequency_cm-1": 107, "symmetry": "A″", "area_percent_of_strongest": 48, "kinetic_energy_and_motion": "Sr 76%"}, {"frequency_cm-1": 108, "symmetry": "A″", "area_percent_of_strongest": 2, "kinetic_energy_and_motion": "Sr 79%"}, {"frequency_cm-1": 134, "symmetry": "A′", "area_percent_of_strongest": 13, "kinetic_energy_and_motion": "Sr 50%, La 25%, N 16%"}, {"frequency_cm-1": 142, "symmetry": "A″", "area_percent_of_strongest": 11, "kinetic_energy_and_motion": "Sr 32%, N 32%, La 21%"}, {"frequency_cm-1": 146, "symmetry": "A′", "area_percent_of_strongest": 6, "kinetic_energy_and_motion": "Sr 61%, La 33%"}, {"frequency_cm-1": 156, "symmetry": "A′", "area_percent_of_strongest": 17, "kinetic_energy_and_motion": "N 39%, Sr 39%"}, {"frequency_cm-1": 158, "symmetry": "A″", "area_percent_of_strongest": 19, "kinetic_energy_and_motion": "Sr 58%, N 27%"}, {"frequency_cm-1": 168, "symmetry": "A′", "area_percent_of_strongest": 5, "kinetic_energy_and_motion": "La 49%, Sr 43%"}, {"frequency_cm-1": 168, "symmetry": "A″", "area_percent_of_strongest": 38, "kinetic_energy_and_motion": "N 55%, Sr 31%"}, {"frequency_cm-1": 171, "symmetry": "A′", "area_percent_of_strongest": 12, "kinetic_energy_and_motion": "Sr 87%"}, {"frequency_cm-1": 181, "symmetry": "A″", "area_percent_of_strongest": "<1", "kinetic_energy_and_motion": "F 80%"}, {"frequency_cm-1": 193, "symmetry": "A′", "area_percent_of_strongest": 4, "kinetic_energy_and_motion": "Sr 42%, N 29%, F 16%"}, {"frequency_cm-1": 193, "symmetry": "A″", "area_percent_of_strongest": 2, "kinetic_energy_and_motion": "F 50%, N 27%"}, {"frequency_cm-1": 203, "symmetry": "A′", "area_percent_of_strongest": 2, "kinetic_energy_and_motion": "F 48%, N 19%, Sr 16%"}, {"frequency_cm-1": 209, "symmetry": "A′", "area_percent_of_strongest": 7, "kinetic_energy_and_motion": "F 51%, N 18%"}, {"frequency_cm-1": 221, "symmetry": "A′", "area_percent_of_strongest": 8, "kinetic_energy_and_motion": "F 75%"}, {"frequency_cm-1": 225, "symmetry": "A″", "area_percent_of_strongest": 12, "kinetic_energy_and_motion": "F 73%, N 16%"}, {"frequency_cm-1": 237, "symmetry": "A′", "area_percent_of_strongest": 41, "kinetic_energy_and_motion": "F 48%, N 36%"}, {"frequency_cm-1": 241, "symmetry": "A″", "area_percent_of_strongest": 21, "kinetic_energy_and_motion": "F 55%, N 35%"}, {"frequency_cm-1": 253, "symmetry": "A″", "area_percent_of_strongest": 20, "kinetic_energy_and_motion": "F 56%, N 32%"}, {"frequency_cm-1": 263, "symmetry": "A′", "area_percent_of_strongest": 17, "kinetic_energy_and_motion": "F 77%, N 18%"}, {"frequency_cm-1": 265, "symmetry": "A′", "area_percent_of_strongest": 32, "kinetic_energy_and_motion": "F 54%, N 38%"}, {"frequency_cm-1": 272, "symmetry": "A″", "area_percent_of_strongest": 41, "kinetic_energy_and_motion": "F 47%, N 38%"}, {"frequency_cm-1": 279, "symmetry": "A′", "area_percent_of_strongest": 31, "kinetic_energy_and_motion": "F 90%"}, {"frequency_cm-1": 294, "symmetry": "A′", "area_percent_of_strongest": 9, "kinetic_energy_and_motion": "F 79%"}, {"frequency_cm-1": 302, "symmetry": "A″", "area_percent_of_strongest": 4, "kinetic_energy_and_motion": "F 50%, N 38%"}, {"frequency_cm-1": 303, "symmetry": "A″", "area_percent_of_strongest": 5, "kinetic_energy_and_motion": "F 64%, N 24%"}, {"frequency_cm-1": 312, "symmetry": "A′", "area_percent_of_strongest": 11, "kinetic_energy_and_motion": "F 73%, N 20%"}, {"frequency_cm-1": 313, "symmetry": "A″", "area_percent_of_strongest": 11, "kinetic_energy_and_motion": "F 87%"}, {"frequency_cm-1": 322, "symmetry": "A′", "area_percent_of_strongest": 1, "kinetic_energy_and_motion": "F 96%"}, {"frequency_cm-1": 332, "symmetry": "A′", "area_percent_of_strongest": 7, "kinetic_energy_and_motion": "F 62%, N 34%"}, {"frequency_cm-1": 387, "symmetry": "A′", "area_percent_of_strongest": 13, "kinetic_energy_and_motion": "F 67%, N 30%"}, {"frequency_cm-1": 656, "symmetry": "A′", "area_percent_of_strongest": "<1", "kinetic_energy_and_motion": "C 68%, N 32%; bends CN₂ groups"}, {"frequency_cm-1": 671, "symmetry": "A″", "area_percent_of_strongest": "<1", "kinetic_energy_and_motion": "C 68%, N 32%; bends CN₂ groups"}, {"frequency_cm-1": 677, "symmetry": "A′", "area_percent_of_strongest": "<1", "kinetic_energy_and_motion": "C 69%, N 31%; bends CN₂ groups"}, {"frequency_cm-1": 678, "symmetry": "A″", "area_percent_of_strongest": "<1", "kinetic_energy_and_motion": "C 68%, N 32%; bends CN₂ groups"}, {"frequency_cm-1": 1310, "symmetry": "A″", "area_percent_of_strongest": 13, "kinetic_energy_and_motion": "N 100%; stretches C–N symmetrically"}, {"frequency_cm-1": 1312, "symmetry": "A′", "area_percent_of_strongest": 63, "kinetic_energy_and_motion": "N 100%; stretches C–N symmetrically"}, {"frequency_cm-1": 2037, "symmetry": "A′", "area_percent_of_strongest": 2, "kinetic_energy_and_motion": "C 71%, N 29%; stretches C–N antisymmetrically"}, {"frequency_cm-1": 2054, "symmetry": "A″", "area_percent_of_strongest": "<1", "kinetic_energy_and_motion": "C 71%, N 29%; stretches C–N antisymmetrically"}], "optical_modes_by_where_symmetry_allows_them": {"Raman and infrared": "23A′ + 19A″"}, "mean_electronic_permittivity": 3.06}, "ground_state": {"method": "r²SCAN", "program": "dft", "energy_above_hull_meV_per_atom": 0, "magnetic_order": "none"}, "notes_on_the_results": {"notes": ["The line at 95 cm⁻¹ is 89% as strong as the strongest, so a small error could make them change places.", "In the vibration at 93 cm⁻¹, with the largest move of an atom taken as 0.1 Å, the first-order changes of length include −0.03 to +0.03 Å for Sr–F (2.47 to 2.58 Å long, and changing most at 2.52), −0.02 to +0.02 Å for La–N (2.57 to 2.80 Å long, and changing most at 2.57) and −0.12 to +0.12 Å for Sr–N (2.64 to 2.99 Å long, and changing most at 2.99).", "For the three strongest lines, the sites with at least 15% of the kinetic energy are: Sr2 (36%) and N1 (29%) in the A″ line at 93 cm⁻¹; N1 (44%) and Sr2 (17%) in the A′ line at 95 cm⁻¹; N1 (51%) and N2 (49%) in the A′ line at 1312 cm⁻¹. An element's sites are numbered in the structure's order.", "Polar modes are given at their transverse frequencies, with only the Raman area that is scattered within about 15 cm⁻¹ of those. Their longitudinal and oblique waves scatter at other frequencies, up to 2127 cm⁻¹, and are left out of the lines, the total and the shares."]}, "run_times": {"this_property": ["r²SCAN DFPT Γ-point phonons, permittivity and Born charges with their ground state (15 atoms, 48 k-points, further k-points of its own for the field's response): 49 s on 16 vCPUs (Intel Xeon).", "r²SCAN DFPT Raman tensors and χ⁽²⁾ with their ground state (15 atoms, 3×3×3 k-mesh, further k-points of its own for the field's response): 54 s on 16 vCPUs (AMD EPYC).", "Together these used 27 vCPU-minutes."]}}